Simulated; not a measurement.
{"formula": "Pb2B5O9Br", "space_group": "Pnn2", "property": "relaxed structure and formation energy", "method": {"name": "r²SCAN", "program": "dft", "known_error": "On oxides and halides in our tests, it missed measured formation enthalpies by 0.07 eV per atom and volumes by 1% on average. Its competing phases and elements may have used any of our builds. Put on one zero, their energies agreed within 0.13 meV per atom in nine of ten, but about one magnetic run in fifty ended in another state."}, "notes": ["A learned potential took the relaxation's first steps, and DFT finished it. No distortion of lower symmetry was looked for, except any that an order of spins or orbitals brings, so the crystal may be unstable against one.", "The values with spin–orbit coupling rest on a further run, with no atom moved. All the others leave it out. In our tests on four compounds of Pb, formation energies lay 0.12 eV per atom below measured enthalpies on average without the coupling, and 0.03 below with it.", "The hull is built from a list of measured and predicted phases of these elements, in the same method. Most of those were relaxed by a learned potential and then loosely by DFT, which in a few left the potential's cell as it was.", "Without spin–orbit coupling, which lowers free atoms of Tl, Pb, Bi and Po, the cohesive energy is too high.", "A label such as Pb1 counts that element's sites, in the structure's order.", "Our list of phases has no other structure of this formula, so none was compared.", "The gap in r²SCAN is typically 20 to 30% too narrow, by our tests.", "With spin–orbit coupling a gap in r²SCAN is usually too narrow, so it needn't be nearer the real one than the gap without."], "caution": "Some of these results are doubtful; see the notes after them.", "values": {"formation_energy_eV_per_atom": -2.291, "energy_above_hull_meV_per_atom": 0, "cohesive_energy_eV_per_atom": 6.03, "band_gap_eV": 3.95, "gap_is_direct": true, "least_direct_gap_eV": 3.95, "density_g_per_cm3": 5.3, "volume_Å3_per_atom": 12.77, "magnetic_order": "none", "formation_energy_with_spin_orbit_eV_per_atom": -2.25, "band_gap_with_spin_orbit_eV": 3.48, "least_direct_gap_with_spin_orbit_eV": 3.48, "dimensions_of_bonding": 3, "is_polar": true, "nearest_neighbours_Å": {"B–O": 1.35, "Pb–O": 2.49, "Pb–Br": 3.03}, "neighbours": {"Pb1 and Pb2": "7 O at 2.49 to 3.08 Å and 2 Br at 3.03 to 3.15 Å", "B1 and B5": "3 O at 1.35 to 1.38 Å", "B2, B3 and B4": "4 O at 1.44 to 1.50 Å", "O1, O2, O5, O7 and O9": "2 B at 1.37 to 1.50 Å (117 to 125° apart) and 1 Pb at 2.51 to 2.73 Å", "O3 and O4": "2 B at 1.37 to 1.50 Å (117 to 132° apart) and 2 Pb at 2.65 to 2.99 Å", "O6": "2 B at 1.35 and 1.46 Å (137° apart) and 1 Pb at 2.82 Å", "O8": "2 B at 1.47 and 1.48 Å (118° apart) and 2 Pb at 2.49 and 2.80 Å", "Br1": "4 Pb (2 at 3.03 and 2 at 3.05 Å)", "Br2": "4 Pb (2 at 3.08 and 2 at 3.15 Å)"}, "shortest_distances_of_other_pairs_Å": {"Pb–B": 3.09}, "lowest_mixture_of_other_formulas": [{"formula": "PbB4O7", "space_group": "Pmn2_1", "share_of_atoms": 0.847, "formation_energy_eV_per_atom": -2.424, "structure_is_from": "the Materials Project"}, {"formula": "Pb2(BO3)Br", "space_group": "P321", "share_of_atoms": 0.082, "formation_energy_eV_per_atom": -1.787, "structure_is_from": "OQMD"}, {"formula": "PbBr2", "space_group": "C2/c", "share_of_atoms": 0.071, "formation_energy_eV_per_atom": -1.07, "structure_is_from": "our own calculations"}], "energy_above_that_mixture_meV_per_atom": -15}, "measured": ["Measured at an unlisted temperature: a = 11.472 Å, b = 11.493 Å and c = 6.530 Å (Yakubovich et al., Acta Crystallographica E, 2004; COD 2204579). The relaxed volume is 0.8% larger. In the measured cell, the relaxed fractional coordinates put every atom within 0.04 Å of its measured place.", "Measured: volume 12.66 Å³/atom (293 K, diffraction)."], "structure": {"cell": {"a": 11.478, "b": 11.56, "c": 6.543}, "sites": [["Pb", "4c", 0.0438, 0.2432, 0], ["Pb", "4c", 0.2363, 0.4719, 0.3361], ["B", "4c", 0.0052, 0.7502, 0.479], ["B", "4c", 0.1787, 0.7296, 0.7035], ["B", "4c", 0.2014, 0.819, 0.3519], ["B", "4c", 0.217, 0.2121, 0.5366], ["B", "4c", 0.2329, 0.0421, 0.3141], ["O", "4c", 0.0519, 0.7176, 0.6623], ["O", "4c", 0.0751, 0.7917, 0.3265], ["O", "4c", 0.1107, 0.2642, 0.4394], ["O", "4c", 0.186, 0.7617, 0.919], ["O", "4c", 0.2123, 0.0833, 0.5067], ["O", "4c", 0.2254, 0.9302, 0.2553], ["O", "4c", 0.226, 0.2307, 0.7537], ["O", "4c", 0.2287, 0.8205, 0.5728], ["O", "4c", 0.2375, 0.6192, 0.6613], ["Br", "2a", 0, 0, 0.8452], ["Br", "2b", 0, 0.5, 0.0955]], "relaxed_in": "r²SCAN", "before_relaxation": {"source": "a measured one from the Crystallography Open Database", "space_group": "Pnn2", "cell": {"a": 11.472, "b": 11.493, "c": 6.53}, "sites": [["Pb", "4c", 0.0428, 0.2424, 0], ["Pb", "4c", 0.2351, 0.4737, 0.3336], ["B", "4c", 0.005, 0.7487, 0.4767], ["B", "4c", 0.1783, 0.7294, 0.7007], ["B", "4c", 0.1991, 0.8197, 0.3497], ["B", "4c", 0.218, 0.2136, 0.5357], ["B", "4c", 0.2354, 0.0444, 0.3127], ["O", "4c", 0.0513, 0.721, 0.6607], ["O", "4c", 0.0752, 0.7916, 0.3227], ["O", "4c", 0.1103, 0.2661, 0.438], ["O", "4c", 0.1865, 0.7624, 0.9173], ["O", "4c", 0.211, 0.0832, 0.5036], ["O", "4c", 0.2247, 0.9314, 0.2559], ["O", "4c", 0.2256, 0.2283, 0.7509], ["O", "4c", 0.2302, 0.8215, 0.5726], ["O", "4c", 0.2384, 0.6173, 0.66], ["Br", "2a", 0, 0, 0.8481], ["Br", "2b", 0, 0.5, 0.0876]]}}, "notes_on_the_results": {"notes": ["Through its 7 O and 2 Br, each Pb shares faces with 2 Pb, edges with 1 Pb and 4 B, and corners with 3 Pb and 6 B. Through its 3 to 4 O, each B shares edges with 1 to 3 Pb, and corners with 1 to 4 Pb and 3 to 4 B (B–O–B 117 to 137°).", "The formation energy is relative to fcc Pb, α-rhombohedral B, O₂ molecules and solid Br₂.", "The PbBr₂ in the mixture lies 8 meV per atom below a measured form, which is in space group Pnma (COD 9009196).", "The relaxed crystal is itself among the listed phases, one from the Materials Project, and the Materials Project or the COD lists a sample in its space group.", "No moments survive from a start with parallel spins.", "The band gap is direct, at a point near k = (0, 0, 0.2). The conduction bands are as low at Γ, to within 0.01 eV. Here k is in the reciprocal axes of the conventional cell.", "Its band edges weren't searched for again with spin–orbit coupling, so its gap with that may be too wide."]}, "run_times": {"relaxation_and_ground_state": ["The learned potential PET-MAD, first guess at the structure, which DFT may not use (68 atoms): 23 s on 4 vCPUs (AMD EPYC).", "r²SCAN single point, 3 runs (68 atoms): from 13 s (12 k-points) to 58 s (54 k-points) on 16 vCPUs (Intel Xeon), summing to 1.8 min.", "r²SCAN relaxation (68 atoms, 12 k-points, 5 steps): 28 s on 16 vCPUs (Intel Xeon).", "r²SCAN single point with band energies, 2 runs (68 atoms, 12 k-points): 48 s (bands at 13 k-points) and 2.4 min (bands at 46 k-points) on 16 vCPUs (Intel Xeon).", "r²SCAN+SOC single point with band energies (68 atoms, 12 k-points, bands at 13 k-points): 92 s on 16 vCPUs (AMD EPYC).", "Together these used 1.9 vCPU-hours."]}}